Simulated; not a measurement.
{"property": "hyperfine couplings of a paramagnetic defect, as ESR and ENDOR would see them", "host": "4H-SiC", "formula": "SiC", "defect": "Ga on a site of Si next to vanadium (V, which isn't a vacancy) on a site of Si", "symbol": "Ga_Si–V_Si", "charge": -1, "spin_S": "1/2", "lies_on": "the hexagonal site of Si and the quasi-cubic site of Si", "method": "Every coupling is calculated by DFT, and not measured, in the plane-wave PAW program VASP 6.6.1 (a patched build), with the tensors as in Szász, Hornos, Marsman and Gali (Phys. Rev. B 88, 075202). Each is under its method's name: the screened hybrid HSE06; DD-PBE0, an unscreened hybrid with a share of 1/ε∞ = 0.151 of exact exchange (with ε∞ from r²SCAN in our DFT code); the meta-GGA r²SCAN; or the GGA PBEsol. With less exact exchange a trapped carrier tends to spread further. The cell has 160 sites, on r²SCAN's lattice from our DFT code, with the Γ point alone, a cutoff of 405 eV and the PAW files C, Ga_d_GW, Si_GW and V_pv. The starting structure and the spin came from an earlier search over sites, shapes and spins, in r²SCAN and HSE06 in our DFT code. HSE06 relaxed it at that spin, aiming at forces under 0.05 eV/Å. Each method was then made self-consistent at that one structure and spin, from HSE06's orbitals. To show the one k-point's error, which is probably smaller in the hybrids, PBEsol was also run on a 2×2×2 Monkhorst–Pack mesh. The contact term includes VASP's perturbative term for the core's polarisation at C and V, which VASP finds with a GGA's potential in every method. It leaves out the frozen core's polarisation at Ga and Si. The calculation is scalar-relativistic, with no spin–orbit coupling, and so has no g shift and no orbital term. It has no vibrations either. Nuclear spins, moments and abundances are from EasySpin's table, after Stone (IAEA INDC(NDS)-0658 and 0650). For V the quadrupole moment is from Stone's later table (INDC(NDS)-0833).", "lab_check": "For transition-metal guests' own nuclei, the method missed its check against 28 measured couplings: HSE06's median error in a coupling's size was 39%, with 8 within 30%. DD-PBE0's was 39%, r²SCAN's 51% and PBEsol's 48%. Even the 16 d³ and d⁵ ions of V to Fe, which have little orbital moment, were all too small in size in HSE06, by 30 to 57%. The 5 d⁷ and d⁸ ions of Co, Ni and Cu, whose orbital term is left out, were all too large, by 15 to 216%. For nuclei other than transition-metal guests' own, the method passed its check against 73 measured couplings of 45 centres: HSE06's median error in a coupling's size was 7%, with 65 within 30%. DD-PBE0's was 7%, r²SCAN's 10% and PBEsol's 19%. HSE06's median error in 16 measured quadrupole couplings' sizes was 8%, and 58 of 71 centres had the point group of their source's model. Signs weren't checked, and many of the measured values were read from abstracts or from others' tables. Another 8 measured centres have no finished calculation.", "known_error": "In tests in HSE06 on a few centres, the largest coupling of the atom with the most spin changed by up to 7% in a cell twice as large (5 centres, in SiC, AlN, Si₃N₄ and HfO₂), by up to 3% with a higher cutoff and finer grids (9 centres), and by under 1% when relaxed further (10). In the first two of those tests, weaker couplings changed by up to 11% and 6%. All of those were at the Γ point. For five more centres in smaller cells of InGaZnO₄, In₂O₃ and ZnO, three of them at a mean-value point, the higher cutoff and finer grids changed none by over 4%. In narrower gaps the spin reaches further, and the errors are larger: for Se⁺ in Si, in PBEsol, 512 sites on a mesh changed the nearest Si's coupling by about 20%, and a weaker one by over a factor of two. Each PAW file was tested on a few small radicals or free ions, against all-electron X2C in PySCF in the same functional, with the coupling's operator by our own code. Each isotope below has VASP's error in a for the worst test with s-like spin, and for the worst with pure p or d spin, whose a comes from polarisation alone, where there was such a test. Those errors are percentages of the all-electron HSE06 value, and a positive one lies on the side away from zero. With p or d spin, much of r²SCAN's and PBEsol's difference from HSE06 in a is this error in the core's treatment, so b and the atoms' spins compare the functionals more fairly. The field gradients weren't tested in that way. Quadrupole couplings of B, Zn, Ga, Ge and In may be somewhat off. Searching 61 defects again, with three times the random moves, found a lower state at 7 of their 183 stable charges (4%).", "definitions": "Couplings are for H = S·A·I, with the state's whole spin S, and include the sign of the isotope's magnetic moment. The isotropic part a is the contact term. The axial part b is half of the dipolar principal value of largest size, so an axial tensor has a + 2b along its axis and a − b across it. At g = 2, 28.0 MHz splits a line by 1 mT. Vzz is the electric field gradient's principal value of largest size, and η is |Vxx − Vyy|/|Vzz|. In the methods other than HSE06, b and Vzz are from the principal values whose axes lie nearest to HSE06's. An atom's spin is the net spin, in electrons, of all the space that is nearer to it than to any other atom, so a vacancy's is shared among its neighbours. The parts by angular momentum are those within its PAW sphere, which misses much of a diffuse orbital and can take in some of a neighbour's. Places are in Å from the defect's middle. They and the axes are in the Cartesian frame of the primitive cell below. A small v is a vacancy.", "notes": ["Spin lies in the d shell of V. Except in high-spin d⁵ and octahedral d³, the missing orbital term can change its couplings by up to a factor of three, or even their sign."], "structure_in_HSE06": {"in_words": "One Ga lies on a 4-fold site of Si, with 4 C at 1.99 to 2.02 Å. One V lies on a 4-fold site of Si, with 4 C at 1.92 to 1.98 Å. Those two atoms are 3.08 Å apart.", "atoms_as_element_x_y_z_spin": ["Ga 0.00 -0.88 1.26 0.00", "V 0.00 0.88 -1.26 1.02", "C 0.00 1.04 0.65 -0.03", "C 1.61 -0.06 -1.90 -0.01", "C 0.00 2.77 -1.87 -0.01", "C -1.62 -0.06 -1.90 -0.01", "C 1.63 -1.82 0.61 0.00", "C -1.63 -1.83 0.61 0.00", "C 0.00 -0.87 3.28 0.00"]}, "spin_on_all_atoms_by_element": {"HSE06": {"C": -0.08, "Ga": 0.0, "Si": 0.06, "V": 1.02}, "DD-PBE0": {"C": -0.05, "Ga": 0.0, "Si": 0.07, "V": 0.98}, "r²SCAN": {"C": -0.06, "Ga": 0.0, "Si": 0.08, "V": 0.98}, "PBEsol": {"C": -0.01, "Ga": 0.0, "Si": 0.1, "V": 0.91}, "PBEsol on the mesh": {"C": -0.01, "Ga": 0.0, "Si": 0.1, "V": 0.91}}, "isotopes": {"⁵¹V": {"I": "7/2", "γ/2π_MHz/T": 11.213, "Q_barn": -0.052, "natural_abundance_percent": 99.75, "tests_on_radicals": {"with pure d spin": {"all_electron_a_in_HSE06_MHz": -278, "VASP's_error_percent": {"HSE06": 1, "PBEsol": 5}}}}, "⁶⁹Ga": {"I": "3/2", "γ/2π_MHz/T": 10.248, "Q_barn": 0.171, "natural_abundance_percent": 60.108, "tests_on_radicals": {"with s-like spin": {"all_electron_a_in_HSE06_MHz": 1783, "VASP's_error_percent": {"HSE06": -1, "r²SCAN": -3, "PBEsol": 0}}, "with pure p spin": {"all_electron_a_in_HSE06_MHz": -310, "VASP's_error_percent": {"HSE06": 22, "r²SCAN": 31, "PBEsol": 5}}, "VASP's_error_in_b_in_HSE06_percent": -2}}, "²⁹Si": {"I": "1/2", "γ/2π_MHz/T": -8.465, "natural_abundance_percent": 4.6832, "tests_on_radicals": {"with s-like spin": {"all_electron_a_in_HSE06_MHz": -416, "VASP's_error_percent": {"HSE06": 1, "r²SCAN": -5, "PBEsol": 2}}, "with pure p spin": {"all_electron_a_in_HSE06_MHz": -145, "VASP's_error_percent": {"HSE06": 3, "r²SCAN": -15, "PBEsol": 8}}, "VASP's_error_in_b_in_HSE06_percent": -1}}, "¹³C": {"I": "1/2", "γ/2π_MHz/T": 10.708, "natural_abundance_percent": 1.07, "tests_on_radicals": {"with s-like spin": {"all_electron_a_in_HSE06_MHz": 288, "VASP's_error_percent": {"HSE06": 1, "r²SCAN": 9, "PBEsol": 5}}, "with pure p spin": {"all_electron_a_in_HSE06_MHz": 83.2, "VASP's_error_percent": {"HSE06": 5, "r²SCAN": 40, "PBEsol": 19}}, "VASP's_error_in_b_in_HSE06_percent": 3}}}, "about_the_shells": "No symmetry was imposed on the runs. The approximate point group has those of the crystal's operations that keep the nearby atoms within 0.07 Å (0.2 Å in a flexible network, if its bonds match), and the main spins and their couplings within 15%, in HSE06 or on a mesh if one was run. Spins and tensors are averaged over it, since the supercell and its k-point often have less symmetry than the defect. Where they split like nuclei by more than that, the group found is too low. A shell is the nuclei of one element that lie about as far from the defect's middle and whose principal values match within about 5% of the largest, by symmetry or by chance. Its values are their mean, and its place, neighbours and axis are those of one of them. Only the defect's own atoms, those with the most spin and the most strongly coupled are given, and none that lies nearly as close to the defect's image in the next cell. The values are for one frozen structure, whose spin can be gathered on fewer atoms than ESR finds. A real centre that hops or tunnels between like distortions shows their average, and one on another of the host's sites may differ.", "approximate_point_group": "Cs", "shells": [{"nucleus": "⁵¹V", "count": 1, "role": "the defect's own and the one with the most spin in HSE06", "place_Å": "0.00 0.88 -1.26", "neighbours": "4 C at 1.92 to 1.98 Å", "spin_on_each_atom": {"HSE06": 1.021, "DD-PBE0": 0.985, "r²SCAN": 0.981, "PBEsol": 0.907, "PBEsol on the mesh": 0.911}, "spin_in_its_sphere_in_HSE06": {"s": 0.009, "p": 0.001, "d": 0.995}, "isotropic_a_MHz": {"HSE06": -64.4, "DD-PBE0": -62.4, "PBEsol": -59.2, "PBEsol on the mesh": -59.7}, "core's_part_of_a_in_HSE06_MHz": -252, "axial_b_MHz": {"HSE06": -93.8, "DD-PBE0": -90.6, "r²SCAN": -81.3, "PBEsol": -81.2, "PBEsol on the mesh": -82.3}, "principal_values_in_HSE06_MHz": [-252, 30.1, 28.5], "axis_of_b_in_HSE06": "0.00 0.82 0.58", "quadrupole_coupling_eQVzz/h_MHz": {"HSE06": -6.78, "DD-PBE0": -6.35, "r²SCAN": -5.68, "PBEsol": -5.24, "PBEsol on the mesh": -5.39}, "η_in_HSE06": 0.3}, {"nucleus": "⁶⁹Ga", "count": 1, "role": "the defect's own", "caution": "Some of these results are doubtful; see the notes after them.", "place_Å": "0.00 -0.88 1.26", "from_the_nearest_atom_with_the_most_spin_Å": 3.08, "neighbours": "4 C at 1.99 to 2.02 Å", "spin_on_each_atom": {"HSE06": -0.003, "DD-PBE0": -0.003, "r²SCAN": -0.003, "PBEsol": -0.002, "PBEsol on the mesh": -0.002}, "spin_in_its_sphere_in_HSE06": {"p": -0.003, "d": -0.001}, "isotropic_a_MHz": {"HSE06": -0.45, "DD-PBE0": -0.22, "r²SCAN": 1.64, "PBEsol": 1.08, "PBEsol on the mesh": -1.54}, "axial_b_MHz": {"HSE06": -1.95, "DD-PBE0": -2.03, "r²SCAN": -2.54, "PBEsol": -2.12, "PBEsol on the mesh": -2.03}, "principal_values_in_HSE06_MHz": [-4.35, 1.73, 1.27], "axis_of_b_in_HSE06": "0.00 0.97 -0.23", "quadrupole_coupling_eQVzz/h_MHz": {"HSE06": 11.8, "DD-PBE0": 12.3, "r²SCAN": 12.5, "PBEsol": 13.5, "PBEsol on the mesh": 13.6}, "η_in_HSE06": 0.31, "notes_on_the_results": {"caution": ["Between the one k-point and the mesh, PBEsol differs by over a third in this shell's largest hyperfine coupling, so every method is rough there."]}}, {"nucleus": "²⁹Si", "count": 4, "place_Å": "-1.55 3.57 -1.23", "from_the_nearest_atom_with_the_most_spin_Å": 3.1, "neighbours": "4 C at 1.86 to 1.89 Å", "spin_on_each_atom": {"HSE06": 0.007, "DD-PBE0": 0.008, "r²SCAN": 0.009, "PBEsol": 0.01, "PBEsol on the mesh": 0.01}, "spin_in_its_sphere_in_HSE06": {"s": 0.003, "p": 0.004}, "isotropic_a_MHz": {"HSE06": -26.3, "DD-PBE0": -29.0, "r²SCAN": -32.8, "PBEsol": -37.5, "PBEsol on the mesh": -35.7}, "axial_b_MHz": {"HSE06": -1.56, "DD-PBE0": -1.59, "r²SCAN": -1.63, "PBEsol": -1.61, "PBEsol on the mesh": -1.6}, "principal_values_in_HSE06_MHz": [-29.4, -24.9, -24.5], "axis_of_b_in_HSE06": "0.74 -0.52 -0.42"}, {"nucleus": "²⁹Si", "count": 2, "place_Å": "1.55 1.81 1.28", "from_the_nearest_atom_with_the_most_spin_Å": 3.12, "neighbours": "4 C at 1.84 to 1.90 Å", "spin_on_each_atom": {"HSE06": 0.006, "DD-PBE0": 0.007, "r²SCAN": 0.008, "PBEsol": 0.008, "PBEsol on the mesh": 0.008}, "spin_in_its_sphere_in_HSE06": {"s": 0.003, "p": 0.004, "d": -0.001}, "isotropic_a_MHz": {"HSE06": -26.3, "DD-PBE0": -28.5, "r²SCAN": -32.4, "PBEsol": -33.9, "PBEsol on the mesh": -34.2}, "axial_b_MHz": {"HSE06": -1.62, "DD-PBE0": -1.63, "r²SCAN": -1.66, "PBEsol": -1.58, "PBEsol on the mesh": -1.62}, "principal_values_in_HSE06_MHz": [-29.6, -24.9, -24.5], "axis_of_b_in_HSE06": "0.71 0.51 0.48"}, {"nucleus": "¹³C", "count": 1, "place_Å": "0.00 1.04 0.65", "from_the_nearest_atom_with_the_most_spin_Å": 1.92, "neighbours": "2 Si at 1.84 Å, 1 V at 1.92 Å and 1 Ga at 2.02 Å", "spin_on_each_atom": {"HSE06": -0.028, "DD-PBE0": -0.022, "r²SCAN": -0.025, "PBEsol": -0.014, "PBEsol on the mesh": -0.013}, "spin_in_its_sphere_in_HSE06": {"s": -0.004, "p": -0.025}, "isotropic_a_MHz": {"HSE06": -23.6, "DD-PBE0": -20.9, "r²SCAN": -21.4, "PBEsol": -18.0, "PBEsol on the mesh": -18.2}, "core's_part_of_a_in_HSE06_MHz": 4.82, "axial_b_MHz": {"HSE06": -2.01, "DD-PBE0": -2.01, "r²SCAN": -2.45, "PBEsol": -1.96, "PBEsol on the mesh": -1.92}, "principal_values_in_HSE06_MHz": [-27.6, -21.7, -21.5], "axis_of_b_in_HSE06": "0.00 0.89 -0.46"}, {"nucleus": "²⁹Si", "count": 2, "place_Å": "1.56 -1.80 -1.24", "from_the_nearest_atom_with_the_most_spin_Å": 3.11, "neighbours": "4 C at 1.85 to 1.90 Å", "spin_on_each_atom": {"HSE06": 0.008, "DD-PBE0": 0.009, "r²SCAN": 0.01, "PBEsol": 0.011, "PBEsol on the mesh": 0.011}, "spin_in_its_sphere_in_HSE06": {"s": 0.003, "p": 0.004}, "isotropic_a_MHz": {"HSE06": -22.5, "DD-PBE0": -24.5, "r²SCAN": -28.1, "PBEsol": -31.2, "PBEsol on the mesh": -29.8}, "axial_b_MHz": {"HSE06": -1.66, "DD-PBE0": -1.74, "r²SCAN": -1.81, "PBEsol": -1.95, "PBEsol on the mesh": -1.93}, "principal_values_in_HSE06_MHz": [-25.8, -21.0, -20.6], "axis_of_b_in_HSE06": "-0.01 0.97 -0.25"}, {"nucleus": "¹³C", "count": 1, "place_Å": "0.00 2.77 -1.87", "from_the_nearest_atom_with_the_most_spin_Å": 1.98, "neighbours": "3 Si at 1.86 to 1.88 Å and 1 V at 1.98 Å", "spin_on_each_atom": {"HSE06": -0.013, "DD-PBE0": -0.007, "r²SCAN": -0.006, "PBEsol": 0.003, "PBEsol on the mesh": 0.002}, "spin_in_its_sphere_in_HSE06": {"s": -0.003, "p": -0.017}, "isotropic_a_MHz": {"HSE06": -18.6, "DD-PBE0": -16.6, "r²SCAN": -16.1, "PBEsol": -14.6, "PBEsol on the mesh": -14.4}, "core's_part_of_a_in_HSE06_MHz": 3.22, "axial_b_MHz": {"HSE06": -0.89, "DD-PBE0": -0.91, "r²SCAN": -1.09, "PBEsol": -1.01, "PBEsol on the mesh": -1.02}, "principal_values_in_HSE06_MHz": [-20.4, -18.5, -17.0]}, {"nucleus": "¹³C", "count": 2, "place_Å": "1.61 -0.06 -1.90", "from_the_nearest_atom_with_the_most_spin_Å": 1.97, "neighbours": "3 Si at 1.87 Å and 1 V at 1.97 Å", "spin_on_each_atom": {"HSE06": -0.013, "DD-PBE0": -0.008, "r²SCAN": -0.008, "PBEsol": 0.0, "PBEsol on the mesh": 0.0}, "spin_in_its_sphere_in_HSE06": {"s": -0.003, "p": -0.018}, "isotropic_a_MHz": {"HSE06": -17.7, "DD-PBE0": -15.9, "r²SCAN": -15.1, "PBEsol": -13.8, "PBEsol on the mesh": -13.9}, "core's_part_of_a_in_HSE06_MHz": 3.28, "axial_b_MHz": {"HSE06": 0.94, "DD-PBE0": 0.84, "r²SCAN": 0.82, "PBEsol": 0.81, "PBEsol on the mesh": 0.76}, "principal_values_in_HSE06_MHz": [-19.3, -18.0, -15.9], "axis_of_b_in_HSE06": "-0.09 -0.46 0.88"}], "agreement_between_methods": {"about": "Each is against HSE06. The overlap is 1 − Σ|s − s′|/Σ(|s| + |s′|) over all atoms, and is 1 where their spins are the same. The counts and the mean are over the shells above that have a principal value of 5 MHz or more in HSE06, and the mean is of the changes' sizes, in the principal value whose axis lies nearest to that of HSE06's largest.", "DD-PBE0": {"overlap_of_the_atoms'_spins": 0.97, "shells_with_the_same_sign_of_a": "7 of 7", "same_strongest_shell": true, "mean_change_in_the_largest_principal_value_percent": 8}, "r²SCAN": {"overlap_of_the_atoms'_spins": 0.96, "shells_with_the_same_sign_of_a": "7 of 7", "same_strongest_shell": true, "mean_change_in_the_largest_principal_value_percent": 18}, "PBEsol": {"overlap_of_the_atoms'_spins": 0.9, "shells_with_the_same_sign_of_a": "7 of 7", "same_strongest_shell": true, "mean_change_in_the_largest_principal_value_percent": 24}}, "host_crystal": {"space_group": "P6_3mc", "primitive_cell_Å": ["3.0779 0.0000 0.0000", "-1.5390 2.6655 0.0000", "0.0000 0.0000 10.0772"], "supercell_matrix": [[0, 4, 0], [2, -1, -1], [-5, -2, 0]], "nearest_image_Å": 12.3}, "run_times": ["a rough start in PBEsol or PBEsol+U, an HSE06 relaxation, and the couplings in HSE06 and then in the three other methods, and in PBEsol on a mesh, in VASP (160 atoms): 8,952 s on 16 vCPUs (AMD EPYC)."]}